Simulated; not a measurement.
{"formula": "Pd4SiAs", "space_group": "Pnma", "property": "orbital make-up of the electronic states", "method": {"name": "r²SCAN, with Löwdin's projections of the states", "program": "our DFT code", "known_error": "In our tests on 61 crystals, our DFT code and VASP agreed within 0.05 eV on a centre and 1 point on a share nine times in ten, but another choice of orbitals often changes a share by 10 to 60% of itself, and typically moves a centre by 0.1 eV, or by 0.3 for an early metal's d and 0.7 for a metal's p."}, "notes": ["Our DFT code projects the states on free atoms' orbitals, made orthogonal by Löwdin's method, and our own script averages over energy, so counts and shares are approximate.", "A shell's centre is the mean energy of the middle 80% of its filled states, over all its element's atoms, and its marks are the means around their 10% and 90% points. Its count includes its share of the bonds, so a formally empty shell has one too.", "Energies are from the Fermi level, and states are counted down to −12 eV, or −17 for Si 3p, As 4s and As 4p. A shell may have gaps between its marks, so its centre is a mean and needn't be a level. Weight in a distant band can pull a mark far out, and the centre too.", "Densities of states are of both spins, and are converged to about 5%, except beside narrow peaks and in dips. Those at the Fermi level are averaged over about 0.1 eV, so beside a steep edge they take in its tail.", "The rest of the states lies in shells that aren't named, such as most elements' outer s, or in no orbital, as between the atoms. Most metals' empty p shells aren't projected on, so their neighbours' counts and shares take in part of that weight."], "structure": {"cell": {"a": 6.52, "b": 3.522, "c": 15.562}, "sites": [["Pd", "4c", 0.0077, 0.25, 0.0692], ["Pd", "4c", 0.0711, 0.25, 0.7897], ["Pd", "4c", 0.106, 0.25, 0.3467], ["Pd", "4c", 0.1373, 0.25, 0.5434], ["Si", "4c", 0.2539, 0.25, 0.9414], ["As", "4c", 0.2392, 0.25, 0.1931]], "relaxed_in": "r²SCAN", "starting_structure": "a calculated one from the Alexandria database"}, "values": {"filled_shells": {"Pd 4d": {"electrons_per_atom": 9.2, "centre_eV": -3.72, "lower_mark_eV": -5.9, "upper_mark_eV": -1.9}, "Si 3p": {"electrons_per_atom": 2.7, "centre_eV": -4.92, "lower_mark_eV": -6.9, "upper_mark_eV": -1.2}, "As 4s": {"electrons_per_atom": 1.7, "centre_eV": -11.83, "lower_mark_eV": -13.1, "upper_mark_eV": -3.5}, "As 4p": {"electrons_per_atom": 3.5, "centre_eV": -4.66, "lower_mark_eV": -6.8, "upper_mark_eV": -1.0}}, "states_at_the_fermi_level_per_eV_per_atom": 0.36, "mean_states_per_eV_per_atom_in_ranges_from_the_fermi_level": {"−1.5 to 0 eV": 0.34, "−0.3 to 0 eV": 0.28, "0 to 0.3 eV": 0.37, "0 to 1.5 eV": 0.35}, "shares_at_the_fermi_level_percent": {"Pd 4d": 46, "As 4p": 24, "Si 3p": 12, "As 4s": 6, "the rest": 12}, "states_at_the_fermi_level_per_eV_per_atom_of_its_element": {"Pd 4d": 0.25, "Si 3p": 0.26, "As 4s": 0.13, "As 4p": 0.52}}, "ground_state": {"method": "r²SCAN", "program": "our DFT code", "energy_above_hull_meV_per_atom": 0, "magnetic_order": "none"}, "notes_on_the_results": {"notes": ["Within 1.5 eV of the Fermi level the density of states, per eV and atom and averaged over about 0.1 eV, is highest (0.67) at the lower end of that range. Within 1.5 eV of the Fermi level it is lowest (0.22) at −0.65 eV."]}, "run_times": {"this_property": ["Our DFT code, r²SCAN single point with density of states (24 atoms, 180 k-points, 950-point k-mesh for the density of states): 2.6 min on 16 vCPUs (Intel Xeon)."]}}